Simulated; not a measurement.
{"material": "amorphous SiO₂/largely crystalline HfO₂ with an oxide layer of 50% Al and 50% Mg", "family": "dipole layers between amorphous silica and largely crystalline hafnia", "design": {"dopant": "Al", "codopant": "Mg", "share": 50}, "added_cations_1e14_per_cm2": {"Al": 3.63, "Mg": 3.63}, "method": "Learned potentials made this structure. NEP89 quenched the two films, and PET-MAD relaxed them, and then, with every mass set to 25 u, melted the middle of the stack at 5000 K, held it at 3200 K for 4.5 ps, cooled it to 1400 K in 9 ps and then to 100 K, and relaxed it. r²SCAN at 500 eV (PAW, Γ point, dipole correction) then relaxed it for up to 12 steps, towards 0.12 eV/Å. Atoms tagged 0 stayed where the potentials put them, and those tagged 2 moved as one body. The undoped stacks' and crystalline oxides' values were calculated beforehand in the DFT code, with the same PAW files. A threshold shift is the vacuum step of a blank, which is the same stack with a layer of HfO₂, less this stack's.", "check_against_measurements": "This method missed its check: for six elements, differences between mean shifts were 0.32 V off, where 0.25 was allowed and predicting no change gives 0.44. That supports a large change's direction, and not its size. The other quantities are unchecked. Measured with Al alone, in other stacks: +40 mV for each 10¹⁴/cm² (Suarez-Segovia et al., IEEE Electron Device Letters), and +0.12 V for 0.56 nm of its oxide (Zheng et al., IEEE Transactions on Electron Devices, 2022).", "limits": "There is no silicon channel, gate metal or fixed charge, and the layer was put at the interface by hand. The potentials have no explicit long-range electrostatics. PET-MAD's energies favour large dipoles more than r²SCAN's do, so it probably exaggerates differences between layers. The slab's free faces can set its gap. The melt's height is fixed by an assumed volume for each oxide, which the added thickness mostly repeats.", "note": "This is one small glass. Its step scatters from glass to glass by 0.6 to 1.2 V, depending on the layer, so only the mean of many is a prediction. A state's shares are as the DFT code divides it among the atoms, and another division would give other shares.", "zero_of_the_shifts": "The blank only adds HfO₂ to HfO₂, which should shift nothing, yet its vacuum step lies 0.26 ± 0.05 V from that of the stack with no layer, for an unknown cause. So the zero of these shifts is unsure by about that much, and those from the blank were mostly more negative than the measured ones.", "threshold_shift_of_all_cells_V": {"mean": -0.264, "standard_error": 0.083, "cells": 128, "mean_from_the_stack_with_no_layer": 0.0}, "r2SCAN": {"vacuum_step_hafnia_less_silica_eV": -0.452, "slab_gap_eV": 3.845, "highest_filled_state_shares": {"O": 0.95, "Si": 0.0, "Hf": 0.05, "Mg": 0.0, "Al": 0.0}, "lowest_empty_state_shares": {"O": 0.57, "Si": 0.06, "Hf": 0.26, "Mg": 0.09, "Al": 0.03}, "threshold_shift_V": -1.238, "largest_force_left_eV_per_angstrom": 0.049, "dopants": {"Al": {"effective_coordination_number": 4.2, "oxygen_bond_angstrom": 1.793, "share_of_its_oxygens_on_Si": 0.6, "share_of_its_oxygens_on_Hf": 0.4}, "Mg": {"effective_coordination_number": 4.16, "oxygen_bond_angstrom": 2.047, "share_of_its_oxygens_on_Si": 0.64, "share_of_its_oxygens_on_Hf": 0.36}}, "Si_O_Si_bridges": 41, "oxygens_on_one_Si": 14, "O_O_bonds": 0}, "structure_from_the_learned_potentials": {"cell_angstrom": [10.5, 10.5, 28.0], "elements": "O O O O O O O O O Si O O Si Si O Si Si Si O O O O O O O Si O O O O O Si O O O O O O O O O O Si Si Si O Si O O O Si O O O Si Si O O Si Si Si O Si O Si Si O O Si O Si Si O Hf O O O O O O O Hf Hf O O O Hf Hf O Hf O O O Hf Hf O Hf O O O Hf O O O O O O Hf O O O O Hf O O Hf O Hf Hf O O O O Hf O Hf O O O O O Hf O Hf Hf O Hf Hf O Hf O Hf O O O Mg O O Mg Al O Al Mg O O O O O Al Mg O Al", "tags": "100100010010101110101101110110001101111000110010000000101110111110110000222121121221112121122211111112121211212221111122122112111222221221222122111111111111111111", "positions_angstrom": [[2.244, 2.604, 10.076], [7.977, 2.748, 6.777], [0.426, 9.484, 7.359], [4.781, 9.184, 15.378], [2.584, 2.646, 5.649], [4.185, 0.449, 6.11], [9.515, 9.741, 5.172], [1.75, 5.565, 9.876], [2.039, 4.202, 7.676], [7.746, 1.691, 7.972], [3.09, 7.093, 11.489], [6.371, 1.012, 7.515], [3.186, 1.817, 9.017], [0.568, 9.525, 5.733], [5.8, 4.217, 13.39], [5.079, 4.33, 9.128], [1.647, 6.383, 11.277], [9.56, 9.828, 8.147], [8.315, 0.57, 11.669], [1.297, 8.131, 5.235], [8.508, 6.313, 9.987], [3.888, 0.473, 9.72], [8.597, 4.931, 5.535], [8.574, 8.172, 12.084], [7.431, 2.16, 9.488], [0.992, 2.373, 11.112], [0.085, 3.268, 6.147], [7.639, 4.042, 11.657], [5.147, 4.133, 10.759], [8.351, 9.051, 7.391], [9.152, 0.88, 7.977], [5.559, 10.349, 6.768], [1.723, 1.944, 12.484], [0.342, 7.335, 11.007], [2.138, 6.81, 7.411], [4.88, 8.584, 12.824], [9.552, 9.508, 9.756], [5.752, 1.728, 12.368], [10.362, 3.56, 11.27], [9.245, 4.48, 8.119], [2.243, 1.184, 7.802], [7.773, 6.522, 7.486], [9.281, 6.95, 11.286], [4.62, 7.503, 11.598], [9.147, 3.828, 6.611], [1.614, 5.299, 5.352], [5.689, 2.629, 13.781], [8.038, 7.598, 5.15], [1.598, 0.23, 5.4], [6.657, 4.666, 8.746], [1.607, 3.85, 6.157], [4.051, 5.562, 8.669], [10.165, 6.702, 6.515], [6.602, 9.758, 5.629], [9.202, 4.169, 12.256], [1.216, 6.734, 6.076], [2.922, 10.233, 13.73], [6.226, 10.293, 10.519], [5.023, 9.756, 9.565], [2.69, 1.112, 6.232], [6.145, 4.742, 11.89], [2.819, 7.633, 14.352], [9.74, 10.488, 11.083], [4.821, 8.292, 10.214], [3.783, 8.906, 14.146], [8.066, 5.465, 8.667], [4.393, 2.898, 8.631], [0.168, 1.149, 10.467], [8.619, 6.443, 6.114], [5.19, 9.317, 8.0], [2.451, 5.576, 8.424], [8.099, 9.102, 5.78], [5.542, 3.86, 21.033], [4.072, 7.36, 22.42], [2.776, 2.114, 22.795], [4.193, 5.432, 19.025], [5.219, 9.11, 22.846], [9.407, 5.768, 18.439], [6.492, 0.265, 16.823], [8.071, 3.862, 20.843], [1.086, 5.233, 15.255], [6.658, 5.61, 21.324], [1.408, 2.113, 21.32], [1.746, 2.047, 19.17], [10.481, 9.957, 12.44], [4.469, 3.834, 16.942], [1.409, 9.112, 21.318], [0.6, 5.46, 17.392], [10.47, 2.11, 22.847], [2.705, 0.224, 18.764], [9.296, 5.769, 12.399], [2.777, 9.115, 22.793], [2.775, 5.616, 22.794], [4.072, 0.36, 22.423], [8.312, 3.932, 18.702], [1.682, 8.998, 19.229], [3.204, 3.652, 18.77], [6.774, 2.099, 14.873], [9.328, 8.608, 17.53], [4.16, 1.776, 18.358], [5.607, 5.54, 17.59], [2.822, 7.362, 20.836], [1.451, 7.33, 17.109], [5.217, 5.61, 22.846], [6.912, 5.648, 19.186], [8.026, 5.613, 22.8], [6.811, 2.394, 19.102], [5.922, 2.222, 17.39], [0.292, 3.863, 21.034], [1.341, 0.208, 17.196], [0.293, 7.362, 21.033], [10.47, 9.112, 22.846], [9.323, 7.362, 22.426], [0.048, 7.809, 14.588], [10.079, 10.219, 14.981], [7.959, 0.54, 15.442], [4.333, 7.11, 17.196], [0.357, 9.003, 16.476], [4.071, 3.859, 22.424], [8.072, 0.362, 20.841], [4.171, 2.423, 14.318], [8.028, 2.114, 22.801], [8.073, 7.361, 20.842], [0.312, 2.12, 17.411], [1.672, 5.635, 19.122], [6.659, 2.112, 21.326], [6.866, 7.171, 17.047], [6.723, 8.852, 19.061], [6.984, 3.983, 17.12], [2.822, 0.362, 20.837], [5.544, 0.362, 21.034], [9.324, 0.36, 22.424], [0.293, 0.362, 21.03], [1.407, 5.613, 21.32], [2.923, 7.343, 18.684], [5.218, 2.111, 22.85], [6.66, 9.111, 21.323], [5.593, 8.832, 17.198], [5.546, 7.361, 21.032], [9.322, 3.861, 22.427], [8.028, 9.114, 22.799], [8.102, 7.461, 18.671], [2.819, 3.862, 20.839], [10.469, 5.612, 22.848], [1.858, 3.768, 17.31], [2.905, 3.301, 15.579], [4.058, 9.28, 18.405], [9.403, 3.514, 13.707], [1.03, 0.702, 13.897], [0.037, 3.775, 14.982], [5.789, 6.353, 11.819], [6.924, 1.387, 10.944], [6.986, 9.375, 12.299], [9.114, 1.332, 16.752], [1.104, 2.367, 15.232], [7.826, 9.558, 14.086], [1.444, 5.69, 12.704], [9.761, 2.694, 18.945], [1.377, 6.643, 14.191], [3.565, 1.308, 12.761], [9.862, 3.925, 16.63], [9.516, 8.989, 13.633]]}, "structure_after_r2SCAN": {"cell_angstrom": [10.5, 10.5, 28.0], "elements": "O O O O O O O O O Si O O Si Si O Si Si Si O O O O O O O Si O O O O O Si O O O O O O O O O O Si Si Si O Si O O O Si O O O Si Si O O Si Si Si O Si O Si Si O O Si O Si Si O Hf O O O O O O O Hf Hf O O O Hf Hf O Hf O O O Hf Hf O Hf O O O Hf O O O O O O Hf O O O O Hf O O Hf O Hf Hf O O O O Hf O Hf O O O O O Hf O Hf Hf O Hf Hf O Hf O Hf O O O Mg O O Mg Al O Al Mg O O O O O Al Mg O Al", "tags": "100100010010101110101101110110001101111000110010000000101110111110110000222121121221112121122211111112121211212221111122122112111222221221222122111111111111111111", "positions_angstrom": [[2.245, 2.59, 10.049], [7.977, 2.748, 6.777], [0.426, 9.484, 7.359], [4.691, 9.158, 15.264], [2.584, 2.646, 5.649], [4.185, 0.449, 6.11], [9.515, 9.741, 5.172], [1.709, 5.512, 9.837], [2.039, 4.202, 7.676], [7.746, 1.691, 7.972], [3.095, 7.018, 11.414], [6.371, 1.012, 7.515], [3.199, 1.816, 9.002], [0.568, 9.525, 5.733], [5.806, 4.144, 13.326], [5.074, 4.319, 9.104], [1.656, 6.312, 11.239], [9.56, 9.828, 8.147], [8.333, 0.517, 11.64], [1.297, 8.131, 5.235], [8.528, 6.297, 9.967], [3.908, 0.48, 9.727], [8.597, 4.931, 5.535], [8.584, 8.1, 12.018], [7.427, 2.148, 9.483], [0.96, 2.337, 11.04], [0.085, 3.268, 6.147], [7.622, 4.042, 11.551], [5.104, 4.099, 10.727], [8.351, 9.051, 7.391], [9.152, 0.88, 7.977], [5.559, 10.349, 6.768], [1.657, 1.891, 12.413], [0.369, 7.29, 11.006], [2.138, 6.81, 7.411], [4.871, 8.516, 12.749], [9.549, 9.453, 9.731], [5.76, 1.682, 12.248], [10.327, 3.522, 11.148], [9.245, 4.48, 8.119], [2.243, 1.184, 7.802], [7.773, 6.522, 7.486], [9.314, 6.884, 11.264], [4.612, 7.44, 11.53], [9.147, 3.828, 6.611], [1.614, 5.299, 5.352], [5.637, 2.547, 13.662], [8.038, 7.598, 5.15], [1.598, 0.23, 5.4], [6.657, 4.666, 8.746], [1.607, 3.85, 6.157], [4.051, 5.562, 8.669], [10.165, 6.702, 6.515], [6.602, 9.758, 5.629], [9.174, 4.103, 12.155], [1.216, 6.734, 6.076], [2.883, 10.148, 13.546], [6.256, 10.224, 10.476], [5.016, 9.734, 9.557], [2.69, 1.112, 6.232], [6.131, 4.698, 11.835], [2.785, 7.557, 14.213], [9.75, 10.434, 11.046], [4.787, 8.263, 10.166], [3.736, 8.842, 14.023], [8.066, 5.465, 8.667], [4.39, 2.893, 8.583], [0.163, 1.093, 10.397], [8.619, 6.443, 6.114], [5.19, 9.317, 8.0], [2.451, 5.576, 8.424], [8.099, 9.102, 5.78], [5.563, 3.645, 20.764], [4.094, 7.146, 22.151], [2.798, 1.898, 22.526], [4.213, 5.245, 18.754], [5.24, 8.895, 22.577], [9.416, 5.578, 18.261], [6.529, 0.064, 16.64], [8.093, 3.647, 20.574], [1.069, 5.045, 15.086], [6.68, 5.395, 21.055], [1.429, 1.898, 21.051], [1.779, 1.841, 18.918], [10.487, 9.862, 12.372], [4.455, 3.655, 16.682], [1.43, 8.897, 21.049], [0.593, 5.286, 17.213], [10.491, 1.895, 22.578], [2.75, 0.025, 18.514], [9.326, 5.692, 12.362], [2.799, 8.9, 22.524], [2.797, 5.401, 22.525], [4.093, 0.145, 22.154], [8.326, 3.717, 18.426], [1.688, 8.795, 18.937], [3.226, 3.458, 18.518], [6.661, 1.95, 14.776], [9.372, 8.411, 17.372], [4.167, 1.569, 18.065], [5.627, 5.351, 17.317], [2.843, 7.147, 20.567], [1.492, 7.117, 16.856], [5.238, 5.394, 22.576], [6.917, 5.433, 18.916], [8.048, 5.398, 22.53], [6.819, 2.204, 18.823], [5.924, 2.035, 17.116], [0.313, 3.648, 20.765], [1.373, 0.04, 16.953], [0.314, 7.148, 20.764], [10.492, 8.897, 22.577], [9.344, 7.147, 22.157], [0.036, 7.65, 14.456], [10.06, 10.058, 14.88], [7.954, 0.411, 15.28], [4.362, 6.935, 16.93], [0.392, 8.815, 16.334], [4.092, 3.644, 22.155], [8.094, 0.147, 20.572], [4.095, 2.349, 14.104], [8.05, 1.899, 22.531], [8.095, 7.146, 20.572], [0.332, 1.93, 17.225], [1.702, 5.435, 18.886], [6.681, 1.897, 21.056], [6.896, 6.989, 16.789], [6.74, 8.643, 18.82], [6.986, 3.802, 16.847], [2.843, 0.147, 20.568], [5.565, 0.147, 20.764], [9.346, 0.145, 22.155], [0.315, 0.147, 20.76], [1.429, 5.398, 21.051], [2.964, 7.151, 18.427], [5.24, 1.896, 22.581], [6.681, 8.896, 21.054], [5.627, 8.647, 17.001], [5.567, 7.146, 20.763], [9.343, 3.646, 22.158], [8.049, 8.899, 22.529], [8.112, 7.239, 18.432], [2.841, 3.647, 20.57], [10.491, 5.397, 22.579], [1.841, 3.589, 17.103], [2.842, 3.205, 15.362], [4.089, 9.053, 18.219], [9.332, 3.368, 13.567], [1.016, 0.568, 13.794], [-0.016, 3.609, 14.831], [5.798, 6.312, 11.746], [6.945, 1.314, 10.908], [6.968, 9.246, 12.233], [9.081, 1.239, 16.564], [1.05, 2.21, 15.068], [7.802, 9.38, 14.0], [1.484, 5.552, 12.622], [9.787, 2.5, 18.751], [1.376, 6.508, 14.108], [3.502, 1.233, 12.578], [9.831, 3.767, 16.47], [9.508, 8.86, 13.552]]}, "run_times": ["melt and quench of 2 cells with the learned potential PET-MAD, 64 runs (162 atoms): 2,383 to 5,736 s each on 4 vCPUs (AMD EPYC, Intel Xeon).", "r²SCAN relaxation, 128 runs (162 atoms): 90 to 1,083 s each on 16 vCPUs (AMD EPYC, Intel Xeon).", "HSE06 single point, 4 runs (162 atoms): 473 to 665 s each on 16 vCPUs (AMD EPYC, Intel Xeon)."]}